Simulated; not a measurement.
{"step": "Ir(cyclo[CCH2CH2CHCHCH2CH2CH])* → Ir* + cyclo[CCH2CH2CHCHCH2CH2CH]*", "face": "Ir(100)", "about": "Part of a network of reactions for the thermal atomic layer deposition of Ir on itself. The slab was cut from the crystal at rev-vdW-DF2's lattice (a = 3.859 Å), and is 7.7 Å thick, with its lowest 60% of atoms held. In rev-vdW-DF2 its surface energy is 22% above that of the lowest face that was tried, (111). In rev-vdW-DF2's tests of this slab with Cl, CO and an adatom, a finer k-mesh than the energies' moved an energy of adsorption by up to 0.009 eV (0.5%), a wider cell (where the site was the same) by 0.02 eV (0.9%), and more held layers by 0.06 eV (3.3%), where the percentages are of those energies' mean size. This face is as it was cut. A real clean Ir(100) takes on a denser, nearly hexagonal top layer, which many adsorbates undo, and which wasn't calculated.", "method": "Plane-wave PAW DFT in our DFT code. rev-vdW-DF2 made the structures and vibrations, from starts that learned potentials proposed, and r²SCAN+rVV10, optB88-vdW and RPBE are single points on those structures. optB88-vdW is close kin to rev-vdW-DF2, so their agreement shows little, and RPBE has no dispersion, so it binds large fragments too weakly. A star marks what is adsorbed. Each fragment is alone in its cell on a clean face, where a film that grows is crowded and rough. Energies are electronic, with no zero-point energy unless they say so. The slab is Ir80, with its lowest 48 atoms held, in a cell of 1.19 nm² by 27.5 Å, with a dipole correction. Its k-mesh is 2×2 shifted for structures and 3×3 shifted for energies, which are extrapolated from a Gaussian smearing of 0.2 eV. Each energy had a search for lower electronic states. rev-vdW-DF2's also tested for a magnet, and the other methods have spin only where it found one. Wavenumbers are with the slab held still, so by the reduced mass the stretch of a bond to one of its atoms is too low, by up to about half where that atom is much the lighter. Reactants and products are each at their lowest found, and apart, from runs that aren't among those timed here. Atoms count as bonded within 1.22 times the sum of their covalent radii plus 0.1 Å, and hollows of different stacking aren't told apart.", "search": "The learned potential PET-MAD began 64 scans, and refined the lowest, which it also tried at 24 other places. Another learned potential climbed from 32 copies of the lowest tops. DFT tried 2 of the lowest paths, and a lower one may exist. Moves between sites and conformers are taken to be faster than the step. One calculator jumped between all these structures, which is the likely cause of any warning on its trajectory's energy.", "known_errors": ["Against 15 barriers of small molecules on Ru, Rh, Ir and NiAl, derived from measurements (three are those of functionals that match molecular beams, one of them RPBE), the mean absolute error was 0.41 eV (46% of the mean size) in rev-vdW-DF2, 0.50 (55%) in r²SCAN+rVV10, 0.35 (39%) in optB88-vdW and 0.16 (18%) in RPBE. On average rev-vdW-DF2 put the 7 from the gas 0.56 eV (77%) too low, the 5 splittings on the surface 0.29 eV (31%) too low and the 3 recombinations 0.28 eV (22%) too high. In rev-vdW-DF2, 29 differences between them of over 0.2 eV (0.87 on average) were 58% off, and 86% had the right sign. So rev-vdW-DF2 missed our pass mark (0.2 eV and 25%, with differences under 50% off and 85% right in sign). RPBE met it. Trends between faces are barely tested. No measured case had a halogen, a precursor or a large ligand, or was on Mo or a silicide.", "In all 26 whole reactions that were checked against tabulated enthalpies (of metal halides, carbonyls and RuO₄), all four methods put the way from the gaseous precursor to the film too far uphill, by a mean 1.6 to 1.9 eV a molecule (47% to 57% of the mean size). Their spread doesn't show this error, and how it's shared among the steps is unknown.", "A random 162 steps were searched again on PET-MAD alone, about three times as hard and from another seed. In rev-vdW-DF2 its top was over 0.1 eV lower (about 14% of a typical barrier) in 24, and that much higher in 11. Only 10 of the lower ones were converged saddles that lead to the products, and those were at most 0.5 eV lower.", "As a test of the program alone, VASP made r²SCAN+rVV10 single points on the same structures for 1099 steps of smaller fragments without spin. Its barriers differed from our DFT code's by a mean 0.004 eV (0.6% of their mean size), and by at most 0.03."], "outcome": "The top is a saddle that was converged on DFT's forces, with a negative curvature along its mode. DFT relaxations from its two sides gave the structures before and after it. Those could stop at 0.05 eV/Å, so either may be a shelf and no true minimum. The Ir–C distance is already 2.69 Å in the minimum before this saddle, which is past what counts as a bond. ", "top_above_the_reactants_eV": {"r²SCAN+rVV10": 1.11, "optB88-vdW": 1.26, "RPBE": 1.67}, "reaction_energy_eV": {"rev-vdW-DF2": 0.47, "r²SCAN+rVV10": 0.46, "optB88-vdW": 0.44, "RPBE": 0.76, "range": "0.32 eV, 60% of their mean size (0.03 eV without RPBE)", "signs": "agree"}, "rates": {"about": "By transition-state theory, at kT/h over the highest in free energy of the top and the two sides, with no tunnelling, diffusion or count of equivalent paths. Where two fragments meet, a constant is per site, and is to be multiplied by both coverages. The adsorbate's atoms vibrate harmonically on a rigid slab, with imaginary modes and those under 50 cm⁻¹ raised to that, which understates the entropy of what is loosely bound.", "°C": [200, 300, 400], "forward": {"rev-vdW-DF2_zero_point_change_to_the_top_eV": -0.17, "rev-vdW-DF2_prefactor_over_the_top_at_300_°C_per_s": "5.2e+12", "log10_rate_constant_per_s": {"rev-vdW-DF2": [2.0, 3.9, 5.3], "r²SCAN+rVV10": [2.6, 4.5, 5.7], "optB88-vdW": [1.0, 3.1, 4.6], "RPBE": [-3.3, -0.5, 1.6], "range": [5.9, 5.0, 4.1], "range_without_RPBE": [1.6, 1.4, 1.1]}}, "backward": {"rev-vdW-DF2_zero_point_change_to_the_top_eV": -0.14, "rev-vdW-DF2_prefactor_over_the_top_at_300_°C_per_s": "3.8e+12", "log10_rate_constant_per_s": {"rev-vdW-DF2": [6.5, 7.6, 8.4], "r²SCAN+rVV10": [7.1, 8.1, 8.8], "optB88-vdW": [5.2, 6.6, 7.5], "RPBE": [4.3, 5.8, 6.9], "range": [2.8, 2.3, 1.9], "range_without_RPBE": [1.9, 1.5, 1.3]}}}, "in_rev-vdW-DF2": {"apart": {"Ir(cyclo[CCH2CH2CHCHCH2CH2CH])*": "Ir to 4 Ir; C to 1 Ir; C to 2 Ir; H to 1 Ir", "Ir*": "Ir to 4 Ir", "cyclo[CCH2CH2CHCHCH2CH2CH]*": "C to 2 Ir (×2); C to 1 Ir (×2); H to 1 Ir"}, "along_the_path": {"before": {"eV_against_the_top_on_the_structures_mesh": -0.15, "parting_Ir1–C3_Å": 2.69, "bonded": "Ir to 4 Ir; C to 2 Ir (×2); C to 1 Ir (×2); H to 1 Ir"}, "top": {"eV_against_the_top_on_the_structures_mesh": 0.0, "parting_Ir1–C3_Å": 2.31, "bonded": "Ir to 4 Ir; C to 2 Ir (×2); C to 1 Ir (×2); H to 1 Ir"}, "after": {"eV_against_the_top_on_the_structures_mesh": -1.15, "parting_Ir1–C3_Å": 3.06, "bonded": "Ir to 4 Ir; C to 2 Ir (×2); C to 1 Ir (×2)"}}, "at_the_top": {"bonds_to_the_slab_Å": {"Ir1–Ir(s)": [2.48, 2.54, 2.59, 2.65], "C2–Ir(s)": [2.08, 2.12], "C3–Ir(s)": [2.14], "C11–Ir(s)": [2.12, 2.37], "H12–Ir(s)": [1.84], "C13–Ir(s)": [2.22]}, "own_bonds_Å": {"Ir1–C3": 2.31, "C2–C3": 1.5, "Ir1–H4": 1.7, "C3–C5": 1.54, "C5–C8": 1.54, "C8–C11": 1.53, "C11–H12": 1.21, "C11–C13": 1.52, "C13–C15": 1.53, "C2–C18": 1.53, "C15–C18": 1.55}, "bader_charge_e": -0.45, "bader_charges_e": {"Ir1": 0.0, "C2": -0.23, "C3": -0.16, "C5": 0.05, "C8": 0.04, "C11": -0.19, "C13": -0.09, "C15": 0.04, "C18": 0.02}, "work_function_eV": {"clean": 5.81, "with_it": 4.58}, "d_band_centre_of_the_bonded_atoms_when_clean_eV": -2.02, "largest_move_of_a_slab_atom_Å": 0.22, "wavenumbers_cm-1": "714i 95 118 122 147 153 170 199 234 250 285 312 330 378 450 484 555 587 622 666 718 756 772 805 842 846 908 954 958 983 1015 1019 1061 1085 1095 1161 1189 1200 1215 1229 1272 1292 1305 1318 1389 1394 1404 1420 1436 1784 1852 2873 2886 2898 2903 2917 2931 2952 2979 2982"}}, "notes": ["Past the top further bonds part, to give IrH* + cyclo[CCCH2CH2CHCHCH2CH2]*, so the path doesn't end at the equation's products, and any backward rate follows only from detailed balance."], "run_times": ["a search for a fragment's poses with the learned potential PET-MAD (100 atoms): 769 s on 16 vCPUs (AMD EPYC).", "a search for a step's saddles with the learned potential PET-MAD (100 atoms): 5,023 s on 16 vCPUs (Intel Xeon).", "rev-vdW-DF2 search for a saddle and its ends in our DFT code, with the learned potential PET-MAD choosing the steps, 3 runs (100 atoms): 573 to 2,229 s each on 16 vCPUs (AMD EPYC, Intel Xeon).", "rev-vdW-DF2 relaxation of a slab in our DFT code (80 atoms): 58 s on 16 vCPUs (Intel Xeon).", "rev-vdW-DF2 single point on a slab in our DFT code, with a search for lower electronic states, 3 runs (80 to 100 atoms): 70 to 2,242 s each on 16 vCPUs (AMD EPYC, Intel Xeon).", "r²SCAN+rVV10 single point on a slab in our DFT code, with a search for lower electronic states, 2 runs (80 to 100 atoms): 261 to 309 s each on 16 vCPUs (AMD EPYC, Intel Xeon).", "optB88-vdW single point on a slab in our DFT code, with a search for lower electronic states, 2 runs (80 to 100 atoms): 65 to 73 s each on 16 vCPUs (AMD EPYC).", "RPBE single point on a slab in our DFT code, with a search for lower electronic states, 2 runs (80 to 100 atoms): 49 to 142 s each on 16 vCPUs (AMD EPYC, Intel Xeon).", "searches for saddles and their ends with a learned potential, and not DFT (100 atoms): 24 s on one shared H100.", "rev-vdW-DF2 force constants of an adsorbate by finite differences in our DFT code, 4 runs (100 atoms): 641 to 1,797 s each on 16 vCPUs (AMD EPYC, Intel Xeon)."]}